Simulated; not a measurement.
{"formula": "Ba2MgZnAs4", "space_group": "I-4m2", "property": "Seebeck coefficient against doping and temperature", "of": {"carriers": "electrons"}, "method": {"name": "Boltzmann equation at a constant relaxation time, on HSE06's bands with spin–orbit coupling, as our own script fitted them to its levels and r²SCAN's", "program": "The DFT code and BoltzTraP2 26.3.1", "known_error": "In our tests on five undoped semimetals at 300 K, it had the wrong sign in two, and missed the measured coefficients by 8 to 79 μV/K, while it gave another, Fe₂VAl, a false gap of about 1 eV. In later tests with the DFT code on ScAs and WSi₂, whose bands overlap by over 1 eV, it had the right signs, and missed their small coefficients by up to 7 μV/K. Our only test on a doped crystal whose bands overlap by over 0.1 eV in r²SCAN was Cu₃SbSe₄, which is really a semiconductor, and there it missed measured coefficients by up to 370 μV/K."}, "notes": ["BoltzTraP2 interpolated the bands from 603 k-points that symmetry leaves distinct, and misses further points near the edges by about 18 meV.", "Each mass is that of one parabolic band with as many electrons and the same conductivity or Seebeck coefficient. Those are of the electrons alone, and count the undoped crystal's own among them.", "While one sign of carrier conducts, the coefficient depends on how the relaxation time changes with energy, and not on its length. The second set of values has scattering in proportion to the density of states, which in doped crystals missed measurements by more, nearly always falling short, and sometimes had the wrong sign. Among undoped semimetals it had the measured sign in CoSi, NbP, NbAs, TaAs and ScAs, but on r²SCAN's bands not in Fe₂VAl.", "Doping only moves the Fermi level in the static crystal's bands, which is crude at 10²¹ per cm³. Phonon drag and polarons are left out, and whether the crystal can be so doped or so heated isn't calculated."], "caution": "Some of these results are doubtful; see the notes after them.", "values": {"seebeck_coefficient_microvolt_per_K": null}, "structure": {"cell": {"a": 4.15, "c": 23.654}, "sites": [["Ba", "4e", 0, 0, 0.1108], ["Mg", "2c", 0, 0.5, 0.25], ["Zn", "2d", 0, 0.5, 0.75], ["As", "4e", 0, 0, 0.3161], ["As", "4f", 0, 0.5, 0.5002]], "relaxed_in": "r²SCAN+rVV10", "starting_structure": "a calculated one from the Open Quantum Materials Database"}, "ground_state": {"method": "r²SCAN+rVV10", "program": "dft", "energy_above_hull_meV_per_atom": 63, "magnetic_order": "none"}, "notes_on_the_results": {"notes": ["The interpolation misses further points near the edges by about 18 meV, which is more than our check allows. So the figures are only a guide, and aren't counted as this crystal's values.", "The bands are r²SCAN's, corrected by a fit to HSE06's own levels at 48 k-points. Near the edges the fit misses a point that is left out of it by about 12 meV, on average.", "The bands have an overlap of 0.19 eV, against an overlap of 0.16 eV in r²SCAN with spin–orbit coupling. A narrow gap or an overlap can change much with the method, and these results with it.", "Within 0.3 eV of their bottom, the conduction bands have minima at a point near k = (0.47, 0.03, 1) (8 valleys), at a point near k = (0.42, 0.05, 0.93) (8 valleys, 0.02 eV higher), at a point near k = (0.35, 0.09, 0.84) (8 valleys, 0.08 eV higher) and at a point near k = (0.29, 0.14, 0.43) (8 valleys, 0.21 eV higher). Here k is in the reciprocal axes of the conventional cell. Valleys with a barrier of under 15 meV between them count as one.", "If the real crystal has a gap, even HSE06 may leave it too narrow or closed, since the structure was relaxed without one, which can move the bonds that set it.", "The undoped crystal's own electrons and holes change the coefficient by 10 μV/K or more up to 10²⁰ per cm³ at 300 K, up to 10²⁰ at 600 K and up to 10²⁰ at 900 K, and the second set's often at heavier doping and lower temperature too. Those values, of which some even have their sign reversed, hang on the overlap, and on giving electrons and holes the same relaxation time.", "The undoped values hang on the overlap, and the coefficient above all on the assumption that electrons and holes have the same relaxation time.", "The values without an axis are for grains of all orientations side by side. It can conduct under 5% as well along c as it does at best, so the coefficient there is of little use, and a few carriers of the other sign can set it.", "The highest power factor is sought among the dopings of 10¹⁷ to 10²¹ per cm³ that give the coefficient the carriers' own sign, and leave the Fermi level within 0.5 eV of the overlap. At 300, 600 and 900 K its coefficient is under 100 μV/K in size, so the carriers' own conduction of heat would leave a poor thermoelectric.", "The remaining notes are on the crystal's structure and ground state.", "The ground state's bands, in r²SCAN+rVV10, touch or overlap only slightly, and that functional can close a real gap."]}, "run_times": {"this_property": ["r²SCAN single point, 2 runs (8 atoms): 7 s (49 k-points) and 36 s (576 k-points) on 4 vCPUs (Intel Xeon).", "r²SCAN single point with band energies, 3 runs (8 atoms, 256 k-points): from 38 s (bands at 59 k-points) to 71 s (bands at 106 k-points) on 4 vCPUs (Intel Xeon), summing to 2.7 min.", "r²SCAN single point with band energies (8 atoms, 256 k-points, bands at 347 k-points): 46 s on 16 vCPUs (Intel Xeon).", "r²SCAN+SOC single point with band energies, 9 runs (8 atoms, 256 k-points): from 9 s (bands at 6 k-points) to 68 s (bands at 131 k-points) on 16 vCPUs, summing to 4.6 min.", "Gaussian-process model of a hybrid's correction to the bands, 4 runs: 4 s each on 4 vCPUs (AMD EPYC), summing to 16 s.", "HSE06+SOC single point with band energies, 3 runs (8 atoms, 25 k-points, light settings): from 2.9 min to 3.7 min (both of those: bands at 12 k-points) on 16 vCPUs (Intel Xeon), summing to 10 min.", "BoltzTraP2, band interpolation and Boltzmann transport (8 atoms, 12 bands, 603 irreducible k-points): 23 s on 4 vCPUs (AMD EPYC).", "BoltzTraP2, band interpolation and search for valleys (8 atoms, 12 bands, 603 irreducible k-points): 19 s on 4 vCPUs (AMD EPYC).", "Together these used 4.4 vCPU-hours."]}}